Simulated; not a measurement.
{"formula": "Rb2Pa(BO3)2", "space_group": "R-3m", "property": "effective masses", "method": {"name": "r²SCAN without spin–orbit coupling or phonons, as the bare bands' conductivity masses, averaged over each edge's carriers at 300 K", "program": "The DFT code and BoltzTraP2 26.3.1", "known_error": "We have no test on magnets or on bands as narrow as its holes', whose masses depend strongly on the functional, and whose real carriers often hop as small polarons."}, "notes": ["A carrier's mass is the harmonic mean over directions.", "The distance to the next band is the least at one k-point, among the states within 0.1 eV of the edge.", "The masses are averaged over magnetic domains.", "The moments are held in their order, which a real crystal may have lost at 300 K. Another order, even of nearly the same energy, can halve or double a heavy mass.", "Values are capped at 50 mₑ. A heavier mass is only rough, and the interpolation's noise can make it far too light.", "In reality an actinide's 5f bands are much changed by spin–orbit coupling and by correlation, which are left out, so the figures for any edge that is made of them are only a rough guide.", "The remaining notes are on the crystal's structure and ground state.", "Few compounds of Pa have been made, so a missing competing phase is likelier than usual.", "A partly filled 5f shell has several states in r²SCAN, and a calculation can end in one that is up to 0.1 eV per atom above the lowest, with another gap and another ranking of the magnetic orders.", "r²SCAN puts the filled 5f levels of protactinium too high and the empty ones too low, so the real gap may be much wider than r²SCAN's, as it was by 1.5 to 2 eV in our tests of three dioxides.", "With spin–orbit coupling a gap in r²SCAN is usually too narrow, so it needn't be nearer the real one than the gap without.", "r²SCAN can choose the wrong magnetic order, or give one to a crystal that really has none."], "caution": "Some of these results are doubtful; see the notes after them.", "values": {"electron_mass_mₑ": 2.0, "electron_masses_by_direction_mₑ": {"in the ab plane": 1.8, "along c": 2.5}, "electron_density_of_states_mass_mₑ": 1.9, "effective_density_of_conduction_states_at_300_K_per_cm3": 6.6e+19, "distance_to_the_next_conduction_band_of_its_spin_eV": 0.24, "hole_mass_mₑ": "over 50", "hole_masses_by_direction_mₑ": {"in the ab plane": "over 50", "along c": "over 50"}, "hole_density_of_states_mass_mₑ": 19, "effective_density_of_valence_states_at_300_K_per_cm3": 2.1e+21, "distance_to_the_next_valence_band_of_its_spin_eV": "over 3"}, "structure": {"cell": {"a": 5.553, "c": 18.915}, "sites": [["Rb", "6c", 0, 0, 0.2086], ["Pa", "3a", 0, 0, 0], ["B", "6c", 0, 0, 0.4047], ["O", "18h", 0.1436, 0.8564, 0.5951]], "relaxed_in": "r²SCAN", "starting_structure": "a calculated one from the Alexandria database"}, "ground_state": {"method": "r²SCAN", "program": "dft", "energy_above_hull_meV_per_atom": 15, "magnetic_order": "antiferromagnetic", "kind_of_order_is_decided_in_this_method": false}, "notes_on_the_results": {"notes": ["Holes: 65 mₑ in the ab plane and 61 along c, with a harmonic mean of 64. Their density-of-states mass, with all bands and valleys, is 19.2 mₑ. At the edge's own wavevector, the next band of its spin lies 3.87 eV lower. Among the states within 0.1 eV of the edge, that vertical distance falls to about 3.28 eV.", "The gap of these bands, 1.29 eV, is well under HSE06's, 2.84, so their edges may be other states than the real ones, or have other shapes.", "The magnetic cell is twice as large as the crystal's primitive cell. That folds the bands, so the next band can be the same one, brought from another wavevector.", "The remaining notes are on the crystal's structure and ground state.", "The ground state's moments on protactinium are the spins alone, without the orbital moments that spin–orbit coupling brings. The real moments on protactinium, and their order, may be quite different, or they may vanish.", "The magnetic order is undecided, since the lowest states are too close to rank with confidence.", "The gap depends on the order: in r²SCAN and on the same k-points, another state, with a net moment of 1.0 μB per formula unit, has a gap that is 0.17 eV narrower."]}, "run_times": {"this_property": ["r²SCAN single point with band energies, 6 runs (22 atoms, 144 k-points, spin-polarised): from 15 s (bands at 1 k-point) to 95 s (bands at 320 k-points) on 16 vCPUs (Intel Xeon), summing to 5.5 min.", "BoltzTraP2, band interpolation and Boltzmann transport (22 atoms, 10 bands, 386 irreducible k-points): 4 s on 4 vCPUs (AMD EPYC).", "Together these used 89 vCPU-minutes."]}}